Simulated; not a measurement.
{"formula": "Ca2Pt2Au", "space_group": "C2/c", "property": "optical response and colour of a metal", "method": {"name": "r²SCAN", "program": "dft", "known_error": "In our tests on 21 metals, its reflectance near 633 nm missed the measured one by 4 percentage points in the median, but by 19 to 28 in copper, TiN and AuAl₂, and in an earlier test by 38 in VN."}, "notes": ["The spectrum is that of independent particles, without local fields or spin–orbit coupling. The free electrons' damping isn't calculated, but taken as 0.1 eV. The transitions between bands are smeared by 0.1 eV, and their lifetimes, which would smooth peaks and dips, are left out.", "A reflectance is a flat surface's at normal incidence, and the colour is that of its mirror reflection in daylight. They and ε are means over polarisations. The film is free-standing and has that mean ε, and the sunlight is AM1.5G. The sphere is far smaller than the wavelength, and a value for a range is a mean over photon energy.", "r²SCAN puts the filled d bands of Au too high, so any transitions from them begin too low, in a true metal by some tenths of an eV.", "The lowest plasmon is taken as the first energy at which ε₁ rises through zero with an ε₂ under 2, or under 5 if that zero is sharp. The strongest peak of energy loss can lie far higher. Over 8 eV ε₁ often grazes zero, so the plasmon can be many eV wide, and another zero could have counted. Its energy hasn't been tested against measurement."], "values": {"unscreened_plasma_energy_of_free_electrons_eV": 3.43, "least_unscreened_plasma_energy_over_polarisations_eV": 2.97, "polarisation_of_plasmon_and_onset": "in the direction in which the crystal conducts best", "lowest_plasmon_eV": 10.69, "interband_onset_eV": null, "reflectance_percent": {"450 nm": 45, "550 nm": 48, "633 nm": 48, "650 nm": 48}, "permittivity_at_633_nm": {"ε1": 1.3, "ε2": 15}, "interband_ε2": {"0.5 eV": 38, "0.75 eV": 39, "1 eV": 28, "1.25 eV": 18, "1.5 eV": 17, "2 eV": 15, "3 eV": 11, "5 eV": 7.2}, "colour_CIELAB": {"L*": 75, "a*": -1, "b*": 3, "C*": 3}, "sunlight_absorbed_by_an_opaque_piece_percent": 48, "daylight_through_a_10_nm_film_percent": 30, "width_of_hyperbolic_range_eV": 0.0, "absorption_of_a_small_sphere_in_water_um2_per_um3": {"400 to 700 nm": 18, "700 to 1350 nm": 7.1}, "mean_interband_ε2_from_800_to_2500_nm": 27}, "structure": {"cell": {"a": 9.715, "b": 5.511, "c": 8.272, "beta": 106.23}, "sites": [["Ca", "8f", 0.1511, 0.1432, 0.1517], ["Pt", "8f", 0.1323, 0.364, 0.5041], ["Au", "4e", 0, 0.6849, 0.25]], "relaxed_in": "r²SCAN", "starting_structure": "a calculated one from the Alexandria database"}, "ground_state": {"method": "r²SCAN", "program": "dft", "energy_above_hull_meV_per_atom": 34, "magnetic_order": "none"}, "notes_on_the_results": {"notes": ["The free electrons' plasma energy is 3.43 eV (3.8 at 13° from a, 3.4 along b and 3.0 at 29° from c). The plasmon is given for light polarised in the direction in which the crystal conducts best. That polarisation's ε₁ first rises through zero at 8.46 eV, but with an ε₂ of 2.4 that is too damped to count as a plasmon. With such a loss a zero counts only if its width is under a fifth of its energy, and this one's width is more than that energy. The lowest zero that is sharp, or has little loss, is the plasmon at 10.69 eV.", "For light polarised in the direction in which the crystal conducts best, the ε₂ of the transitions between bands is already over 1 at 0.3 eV, the lowest energy that is looked at, so no onset is given. A clear window, in which it stays under 1 just above the plasmon, is looked for only where the plasmon lies under 5 eV.", "At 633 nm, by axis, ε is −3.1 + 17i at 30° from a, 2.2 + 13i along b and 4.8 + 16i at 46° from c. Depending on the polarisation, the reflectance runs from 44 to 53%, a contrast of 9 points.", "The absorption of a small sphere of it in water has no strong, clear peak between 0.5 and 5 eV, but rises to 74 μm² per μm³ by 5 eV. The sphere's plasmon needs ε₁ near −3.5 and a small ε₂.", "From 1.13 eV to 5.13 eV, ε₁ is negative for one polarisation and positive for another, and that is the widest of several such stretches. But to count as hyperbolic it has to be larger in size than ε₂ in both, and no such range is 0.05 eV wide. Within that stretch it comes nearest at 1.33 eV, where ε is −9.2 + 24i at 32° from a and 4.9 + 12i along b."]}, "run_times": {"this_property": ["r²SCAN single point with independent-particle optics (10 atoms, 300 k-points, 177 bands, k·p interpolation between the k-points): 85 s on 16 vCPUs (AMD EPYC)."]}}